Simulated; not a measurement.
{"formula": "Ca2Pd6Ge", "space_group": "C2/m", "property": "surface energy and work function", "of": {"face": "(0 0 1)", "termination": "3 Pd, with Ca at 0.87 Å beneath it as cut"}, "method": {"name": "r²SCAN on a slab", "program": "dft", "known_error": "In our r²SCAN tests, work functions were 0.2 eV too low on average and up to 0.7 (37 faces of 16 crystals), and five elements' mean surface energies within 21% of measurement; compounds' are untested."}, "notes": ["The surface stress is rough: in our test on one face of a metal, it went from 0.8 to 1.9 N/m with the mesh and the thickness.", "The cut breaks 25.3 Pd–Pd (2.75 to 2.82 Å) and 14.4 Ca–Pd (3.47 Å) bonds per nm², for the two new faces together.", "The slab is bare and stoichiometric. A learned potential (PET-OMat) chose its cut and starting positions, from which r²SCAN relaxed it. A reconstruction may have been missed, and no other thickness was tried."], "structure": {"cell": {"a": 9.801, "b": 5.653, "c": 6.058, "beta": 105.15}, "sites": [["Ca", "4i", 0.3588, 0, 0.1614], ["Pd", "4i", 0.1181, 0, 0.692], ["Pd", "8j", 0.1365, 0.2569, 0.3105], ["Ge", "2a", 0, 0, 0]], "relaxed_in": "r²SCAN", "starting_structure": "a calculated one from the Alexandria database", "slab": {"atoms": 27, "thickness_A": 17.5, "surface_cell": {"a": 5.66, "b": 5.66, "gamma": 60.0}}}, "values": {"surface_energy_J_per_m2": 1.02, "work_function_eV": 4.51, "tensile_surface_stress_averaged_over_directions_N_per_m": 1.1, "outer_atoms_move_out_from_slab_middle_A": {"Pd": -0.04}}, "ground_state": {"method": "r²SCAN", "program": "dft", "energy_above_hull_meV_per_atom": 34, "magnetic_order": "none"}, "notes_on_the_results": {"notes": ["The remaining notes are on the crystal's structure and ground state.", "The crystal lies 34 meV per atom above another structure of this formula, one built by analogy with a form of Ca₂Pd₆Si, in space group R-3m."]}, "run_times": {"this_property": ["The learned potential PET-OMat, first guess at the structure, which DFT may not use (9 atoms): 12 s on 4 vCPUs (AMD EPYC).", "The learned potential PET-OMat, screening and relaxations of candidate slabs, 3 runs (at most 112 atoms): from 37 s (1 face) to 2.4 min (14 faces) on 16 vCPUs, summing to 3.9 min.", "r²SCAN relaxation in a fixed cell, 3 runs (27 atoms, cell with vacuum, 4 steps): from 38 s to 77 s (both of those: 42 k-points) on 16 vCPUs (Intel Xeon), summing to 2.8 min.", "r²SCAN single point, 6 runs: from 30 s (9 atoms, 1,200 k-points) to 1.7 min (27 atoms, 90 k-points, cell with vacuum) on 16 vCPUs (Intel Xeon), summing to 5.8 min.", "Together these used 3.3 vCPU-hours.", "These runs were for 3 cuts of its faces together."]}}